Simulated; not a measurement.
{"material": "amorphous SiO₂/largely crystalline HfO₂ with an oxide layer of 75% Ti and 25% Te", "family": "dipole layers between amorphous silica and largely crystalline hafnia", "design": {"dopant": "Ti", "codopant": "Te", "share": 25}, "added_cations_1e14_per_cm2": {"Te": 1.81, "Ti": 5.44}, "method": "Learned potentials made this structure. NEP89 quenched the two films, and PET-MAD relaxed them, and then, with every mass set to 25 u, melted the middle of the stack at 5000 K, held it at 3200 K for 4.5 ps, cooled it to 1400 K in 9 ps and then to 100 K, and relaxed it. r²SCAN at 500 eV (PAW, Γ point, dipole correction) then relaxed it for up to 12 steps, towards 0.12 eV/Å. Atoms tagged 0 stayed where the potentials put them, and those tagged 2 moved as one body. The undoped stacks' and crystalline oxides' values were calculated beforehand in the DFT code, with the same PAW files. A threshold shift is the vacuum step of a blank, which is the same stack with a layer of HfO₂, less this stack's.", "check_against_measurements": "This method missed its check: for six elements, differences between mean shifts were 0.32 V off, where 0.25 was allowed and predicting no change gives 0.44. That supports a large change's direction, and not its size. The other quantities are unchecked. No measured shift was compared for Te. Measured with Ti alone, in other stacks: about +0.25 V for 1 nm of its oxide (Maeng et al., Applied Physics Letters 96, 082905, 2010).", "limits": "There is no silicon channel, gate metal or fixed charge, and the layer was put at the interface by hand. The potentials have no explicit long-range electrostatics. PET-MAD's energies favour large dipoles more than r²SCAN's do, so it probably exaggerates differences between layers. The slab's free faces can set its gap. The melt's height is fixed by an assumed volume for each oxide, which the added thickness mostly repeats.", "note": "This is one small glass. Its step scatters from glass to glass by 0.6 to 1.2 V, depending on the layer, so only the mean of many is a prediction. A state's shares are as the DFT code divides it among the atoms, and another division would give other shares.", "zero_of_the_shifts": "The blank only adds HfO₂ to HfO₂, which should shift nothing, yet its vacuum step lies 0.26 ± 0.05 V from that of the stack with no layer, for an unknown cause. So the zero of these shifts is unsure by about that much, and those from the blank were mostly more negative than the measured ones.", "threshold_shift_of_all_cells_V": {"mean": -0.373, "standard_error": 0.063, "cells": 126, "mean_from_the_stack_with_no_layer": -0.104}, "r2SCAN": {"vacuum_step_hafnia_less_silica_eV": -1.21, "slab_gap_eV": 2.68, "highest_filled_state_shares": {"O": 0.96, "Si": 0.0, "Hf": 0.04, "Ti": 0.0, "Te": 0.0}, "lowest_empty_state_shares": {"O": 0.19, "Si": 0.0, "Hf": 0.03, "Ti": 0.78, "Te": 0.0}, "threshold_shift_V": -0.45, "largest_force_left_eV_per_angstrom": 0.077, "dopants": {"Te": {"effective_coordination_number": 3.26, "oxygen_bond_angstrom": 1.911, "share_of_its_oxygens_on_Si": 0.57, "share_of_its_oxygens_on_Hf": 0.43}, "Ti": {"effective_coordination_number": 4.31, "oxygen_bond_angstrom": 1.871, "share_of_its_oxygens_on_Si": 0.25, "share_of_its_oxygens_on_Hf": 0.67}}, "Si_O_Si_bridges": 43, "oxygens_on_one_Si": 11, "O_O_bonds": 0}, "structure_from_the_learned_potentials": {"cell_angstrom": [10.5, 10.5, 29.0], "elements": "O O O O O O Si O O O O Si O Si O O O O O O Si Si O O O Si O O Si Si O O Si O O O Si Si O O O Si O Si O Si O O O O O Si Si Si O O Si Si O Si O Si O Si O O O Si O O O Si O Hf Hf O O Hf O Hf Hf O O Hf O O Hf O O O O O Hf Hf Hf O O O O O O Hf O Hf O O O Hf O Hf O Hf Hf Hf O O Hf O O O O O O Hf O O O O O O O O Hf O O O Hf Hf O O Hf Hf O O O O Ti O O Ti O O Ti Ti O Te O O O O O Ti O Ti O O Te O", "tags": "011100101001001010101011100101000010110010110100011001110010010011011101122211221122222221111111222122221222111221111121211112221121122121222111111111111111111111111111", "positions_angstrom": [[5.513, 0.102, 5.46], [9.643, 0.515, 9.607], [8.117, 7.094, 11.768], [5.84, 7.197, 10.562], [1.048, 9.253, 6.223], [4.401, 6.578, 8.348], [4.355, 3.416, 9.578], [0.268, 1.223, 5.419], [8.659, 8.398, 17.191], [9.171, 1.807, 7.405], [7.974, 6.078, 5.291], [6.229, 1.24, 11.021], [6.774, 4.021, 6.269], [9.333, 6.546, 8.032], [7.602, 1.987, 11.466], [2.059, 8.61, 8.537], [0.978, 7.472, 10.725], [5.366, 3.629, 8.35], [9.362, 6.592, 9.632], [2.837, 3.448, 8.91], [4.9, 7.762, 9.37], [8.251, 4.642, 6.069], [4.205, 4.431, 10.875], [9.507, 8.943, 11.211], [0.896, 4.699, 13.768], [6.03, 10.327, 8.474], [4.247, 4.987, 6.306], [6.558, 0.107, 9.946], [10.263, 1.562, 8.557], [2.009, 8.546, 10.137], [8.074, 7.434, 7.478], [4.642, 2.486, 6.052], [9.298, 1.867, 5.785], [9.106, 3.44, 5.347], [4.558, 9.784, 14.373], [2.879, 0.58, 5.959], [8.97, 2.187, 12.344], [0.358, 4.688, 12.224], [4.71, 0.629, 7.933], [7.489, 8.835, 5.364], [5.837, 1.505, 14.676], [4.408, 0.924, 6.343], [10.2, 6.201, 12.326], [5.827, 0.15, 13.796], [7.22, 0.104, 7.42], [6.593, 6.739, 11.935], [5.75, 8.758, 8.237], [9.016, 5.047, 7.458], [2.831, 7.26, 6.403], [1.928, 2.06, 10.96], [1.395, 9.985, 10.733], [1.318, 0.357, 6.339], [1.547, 7.996, 7.13], [1.593, 3.295, 9.99], [6.198, 5.411, 15.326], [1.36, 4.589, 10.964], [7.268, 7.373, 6.044], [4.265, 6.544, 6.726], [10.066, 0.93, 12.07], [5.257, 3.793, 6.738], [1.049, 0.831, 7.876], [5.656, 6.891, 14.918], [5.643, 7.14, 6.084], [7.098, 10.354, 5.808], [5.07, 2.164, 10.372], [3.656, 8.389, 10.324], [0.276, 7.023, 7.412], [10.284, 10.286, 10.887], [4.324, 10.426, 17.407], [0.229, 2.972, 9.189], [8.124, 0.929, 5.147], [9.69, 7.303, 11.073], [3.892, 7.518, 17.933], [0.472, 1.946, 23.423], [0.473, 7.201, 23.421], [5.726, 3.099, 23.844], [7.2, 9.861, 13.961], [2.413, 0.573, 17.019], [9.227, 8.35, 23.846], [9.224, 9.786, 22.317], [0.719, 7.985, 19.928], [9.64, 9.707, 19.994], [2.218, 8.348, 23.847], [7.472, 7.202, 23.426], [7.472, 0.696, 21.836], [3.972, 0.696, 21.834], [2.223, 4.535, 22.324], [5.723, 8.35, 23.853], [9.223, 5.908, 23.794], [7.812, 5.333, 17.853], [5.986, 7.316, 19.198], [2.447, 1.676, 18.658], [2.509, 6.9, 16.636], [2.398, 3.424, 14.808], [5.634, 8.878, 17.761], [8.787, 4.357, 20.113], [7.476, 3.423, 22.029], [3.973, 5.948, 21.839], [0.476, 5.939, 21.841], [8.901, 5.514, 15.534], [0.474, 3.413, 22.032], [3.972, 7.198, 23.425], [5.72, 0.658, 23.791], [2.222, 9.783, 22.316], [9.231, 0.096, 15.879], [0.473, 8.663, 22.023], [2.226, 5.906, 23.795], [5.724, 4.539, 22.32], [0.848, 2.161, 14.008], [4.125, 6.312, 19.724], [6.352, 7.995, 15.938], [5.722, 9.787, 22.322], [9.227, 4.537, 22.323], [8.476, 10.169, 18.323], [9.336, 6.966, 19.396], [0.645, 6.802, 15.622], [0.635, 0.815, 19.618], [6.145, 3.031, 16.932], [2.221, 3.095, 23.852], [6.785, 9.736, 19.166], [3.973, 3.421, 22.035], [6.416, 5.118, 12.19], [9.098, 7.983, 14.42], [1.894, 3.632, 18.074], [2.377, 7.105, 20.291], [9.222, 0.656, 23.79], [3.974, 8.67, 22.036], [0.472, 0.689, 21.838], [9.108, 1.537, 18.829], [6.79, 10.479, 16.766], [7.472, 5.949, 21.842], [2.51, 4.838, 16.369], [7.429, 6.032, 19.777], [9.223, 3.098, 23.849], [5.721, 5.908, 23.794], [3.587, 2.045, 16.044], [7.473, 1.952, 23.419], [9.809, 1.908, 15.469], [7.472, 8.67, 22.035], [2.222, 0.654, 23.788], [3.972, 1.948, 23.42], [9.713, 6.577, 17.393], [0.666, 10.459, 17.802], [0.532, 2.939, 19.476], [4.037, 7.076, 15.174], [2.375, 8.979, 15.785], [7.333, 4.368, 16.394], [2.004, 10.22, 13.42], [8.624, 2.245, 13.902], [1.812, 1.366, 12.66], [1.828, 9.739, 20.182], [8.771, 3.106, 16.682], [9.957, 6.361, 14.374], [9.414, 3.432, 18.713], [5.525, 0.509, 12.263], [4.99, 3.875, 12.578], [5.74, 4.976, 20.218], [3.221, 2.274, 13.273], [1.008, 7.43, 17.978], [0.098, 4.73, 17.854], [1.139, 2.408, 16.415], [8.113, 9.162, 15.398], [5.916, 7.303, 13.344], [5.44, 1.434, 16.443], [3.127, 4.749, 19.084], [3.818, 4.723, 13.751], [3.025, 8.739, 14.014], [9.701, 3.575, 11.936]]}, "structure_after_r2SCAN": {"cell_angstrom": [10.5, 10.5, 29.0], "elements": "O O O O O O Si O O O O Si O Si O O O O O O Si Si O O O Si O O Si Si O O Si O O O Si Si O O O Si O Si O Si O O O O O Si Si Si O O Si Si O Si O Si O Si O O O Si O O O Si O Hf Hf O O Hf O Hf Hf O O Hf O O Hf O O O O O Hf Hf Hf O O O O O O Hf O Hf O O O Hf O Hf O Hf Hf Hf O O Hf O O O O O O Hf O O O O O O O O Hf O O O Hf Hf O O Hf Hf O O O O Ti O O Ti O O Ti Ti O Te O O O O O Ti O Ti O O Te O", "tags": "011100101001001010101011100101000010110010110100011001110010010011011101122211221122222221111111222122221222111221111121211112221121122121222111111111111111111111111111", "positions_angstrom": [[5.513, 0.102, 5.46], [9.681, 0.534, 9.64], [8.215, 7.105, 11.736], [5.906, 7.237, 10.534], [1.048, 9.253, 6.223], [4.401, 6.578, 8.348], [4.364, 3.406, 9.582], [0.268, 1.223, 5.419], [8.959, 8.49, 17.126], [9.171, 1.807, 7.405], [7.974, 6.078, 5.291], [6.303, 1.252, 11.016], [6.774, 4.021, 6.269], [9.333, 6.546, 8.032], [7.679, 1.984, 11.512], [2.059, 8.61, 8.537], [1.038, 7.467, 10.728], [5.366, 3.629, 8.35], [9.417, 6.588, 9.624], [2.837, 3.448, 8.91], [4.925, 7.761, 9.359], [8.251, 4.642, 6.069], [4.26, 4.427, 10.875], [9.582, 8.95, 11.21], [1.054, 4.715, 13.728], [6.03, 10.327, 8.474], [4.247, 4.987, 6.306], [6.608, 0.13, 9.924], [10.263, 1.562, 8.557], [2.052, 8.552, 10.134], [8.074, 7.434, 7.478], [4.642, 2.486, 6.052], [9.298, 1.867, 5.785], [9.106, 3.44, 5.347], [4.862, 9.815, 14.436], [2.879, 0.58, 5.959], [9.065, 2.186, 12.374], [0.437, 4.689, 12.211], [4.71, 0.629, 7.933], [7.489, 8.835, 5.364], [6.089, 1.582, 14.602], [4.408, 0.924, 6.343], [10.279, 6.193, 12.314], [6.076, 0.195, 13.77], [7.22, 0.104, 7.42], [6.693, 6.778, 11.883], [5.75, 8.758, 8.237], [9.016, 5.047, 7.458], [2.831, 7.26, 6.403], [1.94, 2.05, 10.917], [1.453, 9.986, 10.74], [1.318, 0.357, 6.339], [1.547, 7.996, 7.13], [1.593, 3.295, 9.966], [6.486, 5.488, 15.255], [1.41, 4.594, 10.932], [7.268, 7.373, 6.044], [4.265, 6.544, 6.726], [10.135, 0.923, 12.107], [5.257, 3.793, 6.738], [1.049, 0.831, 7.876], [5.937, 6.969, 14.883], [5.643, 7.14, 6.084], [7.098, 10.354, 5.808], [5.121, 2.166, 10.38], [3.692, 8.389, 10.311], [0.276, 7.023, 7.412], [10.347, 10.302, 10.91], [4.631, 10.549, 17.367], [0.224, 2.983, 9.173], [8.124, 0.929, 5.147], [9.775, 7.312, 11.056], [4.244, 7.626, 17.865], [0.852, 2.115, 23.353], [0.853, 7.37, 23.351], [6.106, 3.268, 23.774], [7.486, 9.96, 13.89], [2.734, 0.682, 16.957], [9.607, 8.519, 23.776], [9.604, 9.955, 22.247], [1.088, 8.106, 19.889], [10.001, 9.849, 19.922], [2.598, 8.517, 23.777], [7.852, 7.371, 23.356], [7.852, 0.865, 21.766], [4.352, 0.865, 21.764], [2.603, 4.704, 22.254], [6.103, 8.519, 23.784], [9.603, 6.077, 23.724], [8.091, 5.486, 17.792], [6.335, 7.488, 19.169], [2.777, 1.806, 18.574], [2.82, 6.981, 16.621], [2.617, 3.509, 14.754], [5.957, 9.01, 17.702], [9.15, 4.516, 20.048], [7.856, 3.592, 21.96], [4.353, 6.117, 21.769], [0.856, 6.108, 21.772], [9.169, 5.656, 15.504], [0.854, 3.582, 21.962], [4.352, 7.368, 23.356], [6.1, 0.827, 23.721], [2.602, 9.952, 22.246], [9.498, 0.19, 15.895], [0.853, 8.832, 21.953], [2.606, 6.075, 23.726], [6.104, 4.708, 22.25], [1.068, 2.158, 13.992], [4.492, 6.456, 19.662], [6.669, 8.072, 15.873], [6.102, 9.956, 22.252], [9.607, 4.706, 22.253], [8.848, 10.278, 18.249], [9.677, 7.109, 19.352], [0.956, 6.866, 15.57], [0.986, 0.948, 19.556], [6.447, 3.118, 16.864], [2.601, 3.264, 23.782], [7.133, 9.893, 19.069], [4.353, 3.59, 21.965], [6.494, 5.168, 12.126], [9.417, 8.112, 14.356], [2.209, 3.76, 18.017], [2.765, 7.278, 20.242], [9.602, 0.825, 23.72], [4.354, 8.839, 21.967], [0.852, 0.858, 21.768], [9.448, 1.664, 18.732], [7.063, 10.567, 16.654], [7.852, 6.118, 21.772], [2.787, 4.917, 16.302], [7.776, 6.195, 19.717], [9.603, 3.267, 23.779], [6.101, 6.077, 23.724], [3.853, 2.124, 15.933], [7.853, 2.121, 23.349], [10.064, 1.998, 15.469], [7.852, 8.839, 21.965], [2.602, 0.822, 23.718], [4.352, 2.117, 23.35], [10.036, 6.698, 17.353], [0.987, 10.575, 17.736], [0.864, 3.062, 19.426], [4.329, 7.133, 15.161], [2.666, 9.028, 15.737], [7.626, 4.487, 16.354], [2.359, 10.274, 13.378], [8.812, 2.296, 13.95], [2.006, 1.395, 12.626], [2.192, 9.886, 20.104], [9.079, 3.264, 16.648], [10.232, 6.463, 14.343], [9.746, 3.554, 18.666], [5.628, 0.486, 12.257], [5.124, 3.899, 12.537], [6.1, 5.123, 20.144], [3.397, 2.4, 13.137], [1.332, 7.538, 17.936], [0.405, 4.858, 17.809], [1.406, 2.54, 16.379], [8.399, 9.247, 15.335], [6.095, 7.39, 13.302], [5.736, 1.521, 16.377], [3.426, 4.935, 18.99], [4.011, 4.787, 13.727], [3.346, 8.783, 13.987], [9.785, 3.574, 11.939]]}, "run_times": ["melt and quench of 2 cells with the learned potential PET-MAD, 64 runs (168 atoms): 2,744 to 5,994 s each on 4 vCPUs (AMD EPYC, Intel Xeon).", "r²SCAN relaxation, 128 runs (168 atoms): 97 to 1,153 s each on 16 vCPUs (AMD EPYC, Intel Xeon).", "HSE06 single point, 4 runs (168 atoms): 422 to 689 s each on 16 vCPUs (AMD EPYC, Intel Xeon)."]}